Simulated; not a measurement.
{"formula": "AgBSe2", "space_group": "I-42d", "property": "self-trapping of a carrier as a small polaron", "of": {"carrier": "electron"}, "method": {"name": "r²SCAN supercell at one k-point, searched from several distortions in PBEsol, with the carrier's self-interaction avoided by taking its energy from an orbital of the distorted, neutral cell and its forces from a run with a twentieth of it, and corrected for the cell's size", "program": "VASP 6.6.1, with our DFT code for the permittivities, and pydefect 0.10.1 for the correction", "known_error": "In 34 cases in oxides and halides, of which only three were free holes, it agreed with measurement on whether a carrier traps itself."}, "notes": ["A starting distortion around a single atom was calculated for B and Ag, and for no other element.", "The remaining notes are on the crystal's structure and ground state.", "r²SCAN puts Cu's and Ag's filled d levels too high, so such a compound's gap is typically 0.6 to 1.1 eV too narrow, and can close."], "caution": "Some of these results are doubtful; see the notes after them.", "structure": {"cell": {"a": 5.79, "c": 9.119}, "sites": [["Ag", "4a", 0, 0, 0], ["B", "4b", 0, 0, 0.5], ["Se", "8d", 0.3302, 0.25, 0.125]], "relaxed_in": "r²SCAN", "starting_structure": "a calculated one from the Alexandria database"}, "values": {"trapping_energy_eV": 0.0}, "ground_state": {"method": "r²SCAN", "program": "our DFT code", "energy_above_hull_meV_per_atom": 54, "magnetic_order": "none"}, "notes_on_the_results": {"notes": ["The supercell has 48 atoms, and its images lie 10.2 Å apart. In that cell, at one mean-value k-point, away from Γ, VASP relaxed three starting distortions with PBEsol, and then with r²SCAN the lowest that stayed localised and the likeliest that didn't. In r²SCAN, at that k-point, the undistorted cell's lowest empty orbital is 43% on Se, 29% on Ag and 28% on B, counting only what lies within spheres about the atoms, which would miss much of it if it is s-like.", "No self-trapped electron was found. Held on a single B (one with 4 Se neighbours), it costs 0.06 eV more than a free electron at the conduction-band bottom, and is on the verge of spreading out. So the trapping energy is given as 0, though that cost is within this method's error. A large polaron, wider than the cell, isn't ruled out."]}, "run_times": {"this_property": ["Our DFT code, r²SCAN single point (8 atoms, 75 k-points): 8 s on 4 vCPUs (Intel Xeon Platinum 8488C).", "Our DFT code, r²SCAN DFPT Γ-point phonons, permittivity and Born charges with their ground state (8 atoms, 5×5×5 k-mesh, further k-points of its own for the field's response): 32 s on 16 vCPUs (AMD EPYC).", "pydefect, finite-size charge corrections, 3 runs: 3 to 6 s each on 4 vCPUs (AMD EPYC), summing to 14 s."]}}